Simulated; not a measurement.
{"formula": "Y3Pd5Cu2", "space_group": "P4/mbm", "property": "relaxed structure and formation energy", "method": {"name": "r²SCAN", "program": "dft", "known_error": "On alloys and other crystals with few anions or none in our tests, it missed measured formation enthalpies by 0.05 eV per atom and volumes by 1.5% on average. Its competing phases and elements may have used any of our builds. Put on one zero, their energies agreed within 0.13 meV per atom in nine of ten, but about one magnetic run in fifty ended in another state."}, "notes": ["A learned potential took the relaxation's first steps, and DFT finished it. No distortion of lower symmetry was looked for, except any that an order of spins or orbitals brings, so the crystal may be unstable against one.", "The hull is built from a list of measured and predicted phases of these elements, in the same method. Most of those were relaxed by a learned potential and then loosely by DFT, which in a few left the potential's cell as it was.", "In our tests the cohesive energies of 22 transition metals missed by 0.4 eV per atom on average, and a compound carries its elements' errors in proportion.", "The states at the Fermi level are averaged over about 0.1 eV.", "A label such as Y1 counts that element's sites, in the structure's order.", "The formation energy is relative to hcp Y (ferromagnetic in r²SCAN, unlike the real metal; the moments lower that metal by about 40 meV per Y atom), fcc Pd (ferromagnetic in r²SCAN, unlike the real metal; the moments lower that metal by about 10 meV per Pd atom) and fcc Cu.", "Our list of phases has no other structure of this formula, so none was compared."], "structure": {"cell": {"a": 9.637, "c": 3.883}, "sites": [["Y", "2a", 0, 0, 0], ["Y", "4g", 0.1737, 0.6737, 0], ["Pd", "2c", 0, 0.5, 0.5], ["Pd", "8j", 0.0731, 0.2137, 0.5], ["Cu", "4g", 0.3805, 0.8805, 0]], "relaxed_in": "r²SCAN", "before_relaxation": {"source": "a calculated one from the Alexandria database", "space_group": "P4/mbm", "cell": {"a": 9.662, "c": 3.961}, "sites": [["Y", "2a", 0, 0, 0], ["Y", "4g", 0.1736, 0.6736, 0], ["Pd", "2c", 0, 0.5, 0.5], ["Pd", "8j", 0.0732, 0.2124, 0.5], ["Cu", "4g", 0.3802, 0.8802, 0]]}}, "values": {"formation_energy_eV_per_atom": -0.711, "energy_above_hull_meV_per_atom": 42, "cohesive_energy_eV_per_atom": 4.78, "band_gap_eV": 0.0, "states_at_fermi_level_per_eV_per_atom": 0.43, "unenhanced_sommerfeld_coefficient_mJ_per_K2_per_mol_of_atoms": 1.01, "density_g_per_cm3": 8.53, "volume_Å3_per_atom": 18.03, "magnetic_order": "none", "dimensions_of_bonding": 3, "is_polar": false, "nearest_neighbours_Å": {"Pd–Cu": 2.53, "Y–Cu": 2.82, "Y–Pd": 2.92}, "neighbours": {"Y1": "8 Pd at 2.92 Å and 4 Y at 3.56 Å", "Y2": "3 Cu (1 at 2.82 and 2 at 2.87 Å), 10 Pd (2 at 3.06, 4 at 3.14 and 4 at 3.26 Å) and 2 Y at 3.56 Å", "Pd1": "4 Cu at 2.53 Å, 4 Pd at 2.85 Å and 4 Y at 3.06 Å", "Pd2": "2 Cu at 2.56 Å (99° apart), 4 Pd (1 at 2.85, 1 at 2.90 and 2 at 3.08 Å) and 6 Y (2 at 2.92, 2 at 3.14 and 2 at 3.26 Å)", "Cu": "6 Pd (2 at 2.53 and 4 at 2.56 Å) and 3 Y (1 at 2.82 and 2 at 2.87 Å)"}, "shortest_distances_of_other_pairs_Å": {"Cu–Cu": 3.26}, "lowest_mixture_of_other_formulas": [{"formula": "Y3Pd5", "space_group": "Cmcm", "share_of_atoms": 0.582, "formation_energy_eV_per_atom": -0.93, "structure_is_from": "Alexandria"}, {"formula": "YPdCu4", "space_group": "F-43m", "share_of_atoms": 0.273, "formation_energy_eV_per_atom": -0.35, "structure_is_by_analogy": true}, {"formula": "Y2Pd5Cu", "space_group": "Pbam", "share_of_atoms": 0.145, "formation_energy_eV_per_atom": -0.807, "structure_is_by_analogy": true}], "energy_above_that_mixture_meV_per_atom": 42}, "notes_on_the_results": {"notes": ["No lower state came from starting with parallel or opposed spins."]}, "run_times": {"relaxation_and_ground_state": ["The learned potential PET-MAD, first guess at the structure, which DFT may not use (20 atoms): 13 s on 4 vCPUs (AMD EPYC).", "r²SCAN single point, 7 runs (20 atoms): from 24 s (108 k-points, light settings) to 53 s (90 k-points, spin-polarised, light settings) on 4 vCPUs (Intel Xeon), summing to 4.2 min.", "r²SCAN single point, 6 runs: from 21 s (20 atoms, 90 k-points, spin-polarised, light settings) to 48 s (40 atoms, 54 k-points, spin-polarised, light settings) on 16 vCPUs (Intel Xeon), summing to 3.1 min.", "r²SCAN relaxation (20 atoms, 108 k-points, 5 steps): 25 s on 16 vCPUs (Intel Xeon).", "r²SCAN single point with band energies (20 atoms, 112 k-points, bands at 90 k-points): 27 s on 16 vCPUs (Intel Xeon).", "Together these used 81 vCPU-minutes."]}}